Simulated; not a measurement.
{"formula": "K2PdHgH6", "space_group": "Fm-3m", "property": "relaxed structure and formation energy", "method": {"name": "r²SCAN", "program": "dft", "known_error": "On compounds other than oxides and halides in our tests, it missed measured formation enthalpies by 0.06 eV per atom and volumes by 1.6% on average. Its competing phases and elements may have used any of our builds. Put on one zero, their energies agreed within 0.13 meV per atom in nine of ten, but about one magnetic run in fifty ended in another state."}, "notes": ["A learned potential took the relaxation's first steps, and DFT finished it. No distortion of lower symmetry was looked for, except any that an order of spins or orbitals brings, so the crystal may be unstable against one.", "The values with spin–orbit coupling rest on a further run, with no atom moved. All the others leave it out.", "The hull is built from a list of measured and predicted phases of these elements, in the same method. Most of those were relaxed by a learned potential and then loosely by DFT, which in a few left the potential's cell as it was.", "In our tests the cohesive energies of 22 transition metals missed by 0.4 eV per atom on average, and a compound carries its elements' errors in proportion.", "The formation energy leaves out zero-point energy, which matters with so much hydrogen.", "The formation energy is relative to bcc K, fcc Pd (ferromagnetic in r²SCAN, unlike the real metal; the moments lower that metal by about 10 meV per Pd atom), solid Hg and H₂ molecules.", "Our list of phases has no other structure of this formula, so none was compared.", "The gap in r²SCAN is typically 20 to 30% too narrow, by our tests.", "With spin–orbit coupling a gap in r²SCAN is usually too narrow, so it needn't be nearer the real one than the gap without."], "values": {"formation_energy_eV_per_atom": -0.233, "energy_above_hull_meV_per_atom": 35, "cohesive_energy_eV_per_atom": 2.26, "band_gap_eV": 1.32, "gap_is_direct": true, "least_direct_gap_eV": 1.32, "density_g_per_cm3": 4.49, "volume_Å3_per_atom": 14.49, "magnetic_order": "none", "formation_energy_with_spin_orbit_eV_per_atom": -0.23, "band_gap_with_spin_orbit_eV": 1.08, "least_direct_gap_with_spin_orbit_eV": 1.08, "dimensions_of_bonding": 3, "is_polar": false, "nearest_neighbours_Å": {"Pd–H": 1.64, "Hg–H": 2.52, "K–H": 2.98}, "neighbours": {"K": "12 H at 2.98 Å [distorted KH₁₂ cuboctahedron]", "Pd": "6 H at 1.64 Å [PdH₆ octahedron]", "Hg": "6 H at 2.52 Å [HgH₆ octahedron]", "H": "1 Pd at 1.64 Å, 1 Hg at 2.52 Å and 4 K at 2.98 Å"}, "shortest_distances_of_other_pairs_Å": {"K–Pd": 3.61, "K–Hg": 3.61}, "lowest_mixture_of_other_formulas": [{"formula": "K2PdH6", "space_group": "Fm-3m", "share_of_atoms": 0.844, "formation_energy_eV_per_atom": -0.295, "structure_is_by_analogy": true}, {"formula": "KHg6", "space_group": "Pnma", "share_of_atoms": 0.087, "formation_energy_eV_per_atom": -0.175, "structure_is_from": "the Materials Project"}, {"formula": "H2", "share_of_atoms": 0.037}, {"formula": "PdHg4", "space_group": "Im-3m", "share_of_atoms": 0.031, "formation_energy_eV_per_atom": -0.132, "structure_is_by_analogy": true}], "energy_above_that_mixture_meV_per_atom": 35}, "structure": {"cell": {"a": 8.337}, "sites": [["K", "8c", 0.25, 0.25, 0.25], ["Pd", "4a", 0, 0, 0], ["Hg", "4b", 0.5, 0.5, 0.5], ["H", "24e", 0.1972, 0, 0]], "relaxed_in": "r²SCAN", "before_relaxation": {"source": "a calculated one from the Alexandria database", "space_group": "Fm-3m", "cell": {"a": 8.308}, "sites": [["K", "8c", 0.25, 0.25, 0.25], ["Pd", "4a", 0, 0, 0], ["Hg", "4b", 0.5, 0.5, 0.5], ["H", "24e", 0.2005, 0, 0]]}}, "notes_on_the_results": {"notes": ["Through its 6 H, Pd shares corners with 6 Hg. Through its 6 H, Hg shares corners with 6 Pd. That count leaves out K.", "No moments survive from a start with parallel spins.", "The band gap is direct, at L. The conduction bands are as low at a point near k = (0.48, 0.48, 0.06), to within 0.01 eV. Here k is in the reciprocal axes of the conventional cell."]}, "run_times": {"relaxation_and_ground_state": ["The learned potential PET-MAD, first guess at the structure, which DFT may not use (10 atoms): 14 s on 4 vCPUs (AMD EPYC).", "r²SCAN single point, 3 runs (10 atoms): from 7 s (4×4×4 k-mesh) to 18 s (7×7×7 k-mesh) on 4 vCPUs (Intel Xeon), summing to 33 s.", "r²SCAN relaxation (10 atoms, 5×5×5 k-mesh, 6 steps): 15 s on 4 vCPUs (Intel Xeon).", "r²SCAN single point with band energies, 3 runs (10 atoms, 4×4×4 k-mesh): from 7 s (bands at 22 k-points) to 22 s (bands at 34 k-points) on 4 vCPUs (Intel Xeon), summing to 38 s.", "r²SCAN+SOC single point with band energies (10 atoms, 4×4×4 k-mesh, bands at 10 k-points): 26 s on 4 vCPUs (Intel Xeon).", "r²SCAN+SOC single point with band energies (10 atoms, 4×4×4 k-mesh, with a search for the band edges over many further k-points): 6 s on 16 vCPUs (Intel Xeon).", "Together these used 10 vCPU-minutes."]}}